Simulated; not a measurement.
{"material": "amorphous SiO₂/largely crystalline HfO₂ with an oxide layer of 75% Li and 25% Sr", "family": "dipole layers between amorphous silica and largely crystalline hafnia", "design": {"dopant": "Sr", "codopant": "Li", "share": 75}, "added_cations_1e14_per_cm2": {"Li": 5.44, "Sr": 1.81}, "method": "Learned potentials made this structure. NEP89 quenched the two films, and PET-MAD relaxed them, and then, with every mass set to 25 u, melted the middle of the stack at 5000 K, held it at 3200 K for 4.5 ps, cooled it to 1400 K in 9 ps and then to 100 K, and relaxed it. r²SCAN at 500 eV (PAW, Γ point, dipole correction) then relaxed it for up to 12 steps, towards 0.12 eV/Å. Atoms tagged 0 stayed where the potentials put them, and those tagged 2 moved as one body. The undoped stacks' and crystalline oxides' values were calculated beforehand in the DFT code, with the same PAW files. A threshold shift is the vacuum step of a blank, which is the same stack with a layer of HfO₂, less this stack's.", "check_against_measurements": "This method missed its check: for six elements, differences between mean shifts were 0.32 V off, where 0.25 was allowed and predicting no change gives 0.44. That supports a large change's direction, and not its size. The other quantities are unchecked. No measured shift was compared for Li. Measured with Sr alone, in other stacks: the most negative of five caps of unknown dose (Kirsch et al., Applied Physics Letters, 2008), whose shifts were 0.25 to 0.6 V in size (Sivasubramani et al., VLSI Symposium 2007).", "limits": "There is no silicon channel, gate metal or fixed charge, and the layer was put at the interface by hand. The potentials have no explicit long-range electrostatics. PET-MAD's energies favour large dipoles more than r²SCAN's do, so it probably exaggerates differences between layers. The slab's free faces can set its gap. The melt's height is fixed by an assumed volume for each oxide, which the added thickness mostly repeats.", "note": "This is one small glass. Its step scatters from glass to glass by 0.6 to 1.2 V, depending on the layer, so only the mean of many is a prediction. A state's shares are as the DFT code divides it among the atoms, and another division would give other shares.", "zero_of_the_shifts": "The blank only adds HfO₂ to HfO₂, which should shift nothing, yet its vacuum step lies 0.26 ± 0.05 V from that of the stack with no layer, for an unknown cause. So the zero of these shifts is unsure by about that much, and those from the blank were mostly more negative than the measured ones.", "threshold_shift_of_all_cells_V": {"mean": -1.035, "standard_error": 0.076, "cells": 128, "mean_from_the_stack_with_no_layer": -0.77}, "r2SCAN": {"vacuum_step_hafnia_less_silica_eV": -1.552, "slab_gap_eV": 3.318, "highest_filled_state_shares": {"O": 0.93, "Si": 0.03, "Hf": 0.0, "Sr": 0.0, "Li": 0.04}, "lowest_empty_state_shares": {"O": 0.4, "Si": 0.0, "Hf": 0.59, "Sr": 0.0, "Li": 0.0}, "threshold_shift_V": 0.498, "largest_force_left_eV_per_angstrom": 0.102, "dopants": {"Li": {"effective_coordination_number": 2.82, "oxygen_bond_angstrom": 1.917, "share_of_its_oxygens_on_Si": 0.65, "share_of_its_oxygens_on_Hf": 0.53}, "Sr": {"effective_coordination_number": 4.6, "oxygen_bond_angstrom": 2.526, "share_of_its_oxygens_on_Si": 0.5, "share_of_its_oxygens_on_Hf": 0.8}}, "Si_O_Si_bridges": 41, "oxygens_on_one_Si": 14, "O_O_bonds": 0}, "structure_from_the_learned_potentials": {"cell_angstrom": [10.5, 10.5, 28.0], "elements": "O Si O O O Si Si Si Si O O Si O O Si O O Si O O O Si O O O O O Si Si Si O O O O O Si O Si O Si O O O Si Si O O O Si Si O O Si O Si O O O O O O Si O O Si O O O O O O Si Hf O O Hf O Hf O Hf O O Hf O Hf O O O O O Hf Hf Hf O O Hf O O O Hf O Hf O Hf O O O O Hf Hf Hf Hf O Hf O O O Hf O O O O O Hf O Hf O O O O Hf O O O O Hf O O O O O Hf O O O Sr Li O Li O O O Li Sr Li Li Li", "tags": "0001011010000111101011011110001101000101110000011001111010000110010101112222112111222211111122212211222211112211122221122121221111122111212222111111111111111", "positions_angstrom": [[9.705, 2.914, 5.357], [5.353, 4.503, 6.768], [2.316, 9.972, 5.882], [6.066, 3.767, 10.712], [0.91, 6.389, 7.698], [9.064, 6.61, 11.904], [5.187, 10.307, 11.868], [0.956, 6.766, 6.098], [2.244, 4.242, 11.153], [6.154, 0.969, 7.963], [7.594, 1.298, 5.795], [10.492, 2.656, 8.507], [0.578, 3.699, 7.412], [7.039, 9.076, 9.434], [4.895, 2.647, 10.94], [2.285, 5.557, 12.102], [1.947, 10.088, 10.404], [9.18, 1.547, 6.134], [4.823, 10.08, 10.271], [6.654, 5.392, 6.388], [9.113, 2.392, 12.278], [1.636, 7.007, 11.786], [1.204, 1.643, 8.885], [8.354, 9.762, 13.684], [8.004, 7.215, 13.02], [5.465, 1.45, 11.923], [9.127, 4.982, 11.849], [7.882, 5.614, 7.394], [3.874, 9.891, 6.418], [2.011, 6.292, 8.883], [1.727, 7.278, 10.168], [6.334, 6.366, 9.98], [5.508, 2.968, 6.251], [0.924, 3.485, 11.664], [10.183, 0.298, 5.784], [0.75, 9.684, 6.347], [4.953, 0.424, 5.716], [7.434, 7.58, 9.529], [9.308, 1.839, 7.732], [4.495, 4.702, 15.354], [9.856, 0.157, 10.06], [3.562, 3.375, 11.49], [0.666, 5.363, 5.275], [6.073, 1.426, 6.398], [3.725, 6.947, 6.581], [9.153, 5.271, 6.549], [5.13, 4.514, 8.389], [2.17, 4.82, 9.602], [9.797, 3.516, 11.398], [10.303, 4.247, 6.091], [4.221, 5.457, 6.123], [9.781, 3.37, 9.775], [0.81, 0.096, 9.416], [6.399, 9.256, 12.188], [6.313, 4.81, 9.488], [3.804, 10.355, 7.982], [0.452, 10.267, 13.219], [2.442, 7.147, 5.645], [4.506, 8.368, 6.344], [0.769, 9.697, 7.98], [0.193, 8.203, 5.881], [7.235, 8.623, 13.438], [6.15, 8.434, 14.687], [7.91, 7.113, 8.044], [4.909, 0.551, 8.932], [2.546, 7.954, 12.681], [7.689, 4.542, 8.615], [4.473, 1.984, 9.532], [3.37, 6.848, 8.177], [4.099, 9.886, 12.978], [8.738, 7.275, 10.498], [9.896, 9.801, 14.287], [0.971, 6.662, 22.286], [0.963, 2.66, 20.718], [0.971, 5.185, 20.902], [4.469, 1.408, 22.299], [9.704, 9.843, 19.041], [2.51, 8.665, 17.4], [2.721, 5.511, 22.718], [0.97, 0.826, 18.804], [5.91, 3.854, 15.372], [2.731, 4.513, 19.097], [6.219, 4.071, 21.192], [6.221, 0.26, 22.725], [0.968, 1.405, 22.298], [7.967, 10.438, 20.904], [6.246, 9.694, 19.088], [1.133, 10.142, 17.155], [1.012, 2.288, 17.027], [9.755, 1.882, 18.788], [6.063, 3.275, 17.44], [4.432, 0.608, 18.645], [7.97, 6.661, 22.289], [4.466, 7.908, 20.711], [0.969, 10.44, 20.897], [9.875, 3.524, 17.339], [2.718, 2.702, 22.673], [7.964, 2.661, 20.713], [2.901, 7.007, 18.483], [9.646, 9.124, 17.018], [6.222, 7.951, 22.666], [7.968, 1.409, 22.297], [4.47, 10.436, 20.91], [2.719, 4.069, 21.197], [4.43, 2.127, 17.123], [1.18, 4.88, 17.102], [5.863, 7.138, 18.2], [0.581, 7.588, 17.614], [6.219, 9.323, 21.194], [9.718, 9.326, 21.183], [4.056, 8.035, 14.053], [2.72, 3.349, 17.309], [4.43, 9.662, 17.175], [4.47, 6.656, 22.294], [2.713, 7.954, 22.664], [9.712, 2.705, 22.675], [7.965, 7.911, 20.704], [1.062, 5.967, 18.749], [2.728, 1.761, 18.816], [9.72, 5.516, 22.716], [4.468, 5.185, 20.903], [4.454, 6.074, 14.503], [9.72, 7.956, 22.654], [4.551, 5.914, 18.868], [4.466, 2.657, 20.713], [2.718, 9.322, 21.189], [3.115, 3.843, 15.309], [9.527, 4.183, 15.545], [9.841, 4.801, 18.959], [9.738, 0.354, 15.53], [6.425, 8.784, 17.247], [9.72, 0.261, 22.714], [6.22, 5.509, 22.717], [8.2, 7.792, 17.335], [2.814, 8.158, 15.495], [7.993, 0.889, 18.801], [2.715, 0.259, 22.717], [6.07, 4.456, 19.064], [7.969, 5.188, 20.901], [0.972, 7.91, 20.7], [6.216, 2.702, 22.668], [9.717, 4.073, 21.198], [2.716, 9.761, 19.149], [7.808, 10.315, 17.126], [7.946, 2.656, 17.213], [0.508, 6.077, 15.028], [7.8, 6.786, 18.981], [10.108, 8.39, 15.118], [2.049, 9.949, 12.278], [4.442, 4.901, 17.076], [0.101, 7.026, 12.369], [6.161, 1.7, 18.836], [0.961, 0.946, 15.692], [8.124, 2.537, 14.448], [9.854, 0.627, 11.839], [3.16, 9.025, 9.622], [8.292, 10.37, 9.206]]}, "structure_after_r2SCAN": {"cell_angstrom": [10.5, 10.5, 28.0], "elements": "O Si O O O Si Si Si Si O O Si O O Si O O Si O O O Si O O O O O Si Si Si O O O O O Si O Si O Si O O O Si Si O O O Si Si O O Si O Si O O O O O O Si O O Si O O O O O O Si Hf O O Hf O Hf O Hf O O Hf O Hf O O O O O Hf Hf Hf O O Hf O O O Hf O Hf O Hf O O O O Hf Hf Hf Hf O Hf O O O Hf O O O O O Hf O Hf O O O O Hf O O O O Hf O O O O O Hf O O O Sr Li O Li O O O Li Sr Li Li Li", "tags": "0001011010000111101011011110001101000101110000011001111010000110010101112222112111222211111122212211222211112211122221122121221111122111212222111111111111111", "positions_angstrom": [[9.705, 2.914, 5.357], [5.353, 4.503, 6.768], [2.316, 9.972, 5.882], [6.074, 3.839, 10.707], [0.91, 6.389, 7.698], [9.15, 6.752, 11.909], [5.249, 10.441, 11.819], [0.956, 6.766, 6.098], [2.283, 4.316, 11.179], [6.154, 0.969, 7.963], [7.594, 1.298, 5.795], [10.492, 2.656, 8.507], [0.578, 3.699, 7.412], [7.046, 9.106, 9.444], [4.92, 2.712, 10.896], [2.343, 5.668, 12.082], [1.984, 10.079, 10.331], [9.18, 1.547, 6.134], [4.853, 10.103, 10.269], [6.654, 5.392, 6.388], [9.093, 2.532, 12.187], [1.738, 7.134, 11.738], [1.204, 1.643, 8.885], [8.529, 10.036, 13.414], [8.148, 7.416, 13.052], [5.594, 1.546, 11.845], [9.213, 5.118, 11.873], [7.882, 5.614, 7.394], [3.874, 9.891, 6.418], [2.011, 6.292, 8.883], [1.778, 7.338, 10.122], [6.342, 6.404, 9.968], [5.508, 2.968, 6.251], [0.955, 3.581, 11.694], [10.183, 0.298, 5.784], [0.75, 9.684, 6.347], [4.953, 0.424, 5.716], [7.445, 7.608, 9.518], [9.308, 1.839, 7.732], [4.811, 5.181, 15.076], [9.847, 0.168, 10.012], [3.592, 3.424, 11.487], [0.666, 5.363, 5.275], [6.073, 1.426, 6.398], [3.725, 6.947, 6.581], [9.153, 5.271, 6.549], [5.13, 4.514, 8.389], [2.176, 4.843, 9.617], [9.845, 3.645, 11.363], [10.303, 4.247, 6.091], [4.221, 5.457, 6.123], [9.842, 3.471, 9.748], [0.812, 0.095, 9.397], [6.344, 9.283, 12.249], [6.315, 4.853, 9.47], [3.804, 10.355, 7.982], [0.59, 10.677, 12.931], [2.442, 7.147, 5.645], [4.506, 8.368, 6.344], [0.769, 9.697, 7.98], [0.193, 8.203, 5.881], [7.423, 8.859, 13.415], [6.433, 8.855, 14.756], [7.91, 7.113, 8.044], [4.909, 0.551, 8.932], [2.647, 8.078, 12.649], [7.689, 4.542, 8.615], [4.472, 1.996, 9.524], [3.37, 6.848, 8.177], [4.1, 10.18, 12.909], [8.75, 7.33, 10.491], [10.066, 10.25, 14.028], [1.276, 7.493, 22.019], [1.267, 3.491, 20.451], [1.275, 6.016, 20.635], [4.774, 2.239, 22.031], [10.014, 10.552, 18.76], [2.812, 9.336, 17.154], [3.025, 6.343, 22.451], [1.272, 1.5, 18.477], [6.221, 4.352, 15.153], [3.054, 5.225, 18.827], [6.523, 4.903, 20.925], [6.526, 1.091, 22.457], [1.272, 2.236, 22.031], [8.272, 11.27, 20.637], [6.511, 10.443, 18.81], [1.433, 10.798, 16.824], [1.29, 2.933, 16.751], [10.062, 2.568, 18.552], [6.37, 3.948, 17.251], [4.745, 1.28, 18.373], [8.274, 7.492, 22.022], [4.77, 8.74, 20.443], [1.274, 11.271, 20.629], [10.182, 4.208, 17.125], [3.022, 3.533, 22.405], [8.269, 3.493, 20.445], [3.18, 7.729, 18.305], [9.92, 9.764, 16.782], [6.526, 8.782, 22.399], [8.273, 2.241, 22.029], [4.775, 11.268, 20.642], [3.024, 4.901, 20.929], [4.744, 2.792, 16.917], [1.482, 5.523, 16.881], [6.101, 7.868, 17.946], [0.867, 8.272, 17.392], [6.523, 10.154, 20.927], [10.023, 10.157, 20.915], [4.268, 8.364, 13.876], [3.006, 3.989, 17.076], [4.69, 10.348, 16.884], [4.774, 7.487, 22.026], [3.017, 8.785, 22.396], [10.016, 3.537, 22.407], [8.269, 8.742, 20.436], [1.365, 6.668, 18.495], [3.014, 2.465, 18.575], [10.025, 6.348, 22.449], [4.773, 6.016, 20.636], [4.832, 6.459, 14.103], [10.024, 8.788, 22.386], [4.828, 6.594, 18.558], [4.77, 3.489, 20.446], [3.022, 10.154, 20.921], [3.418, 4.359, 15.071], [9.822, 4.803, 15.328], [10.132, 5.527, 18.718], [9.922, 0.872, 15.209], [6.698, 9.444, 16.927], [10.025, 1.093, 22.447], [6.524, 6.341, 22.45], [8.468, 8.463, 17.12], [3.138, 8.432, 15.394], [8.275, 1.588, 18.514], [3.019, 1.091, 22.45], [6.394, 5.219, 18.798], [8.273, 6.02, 20.634], [1.276, 8.742, 20.432], [6.521, 3.534, 22.4], [10.022, 4.905, 20.93], [3.0, 10.488, 18.87], [8.069, 10.992, 16.856], [8.246, 3.316, 17.007], [0.857, 6.698, 14.836], [8.048, 7.511, 18.764], [10.356, 8.91, 14.926], [2.148, 10.174, 12.141], [4.751, 5.554, 16.767], [0.196, 7.204, 12.304], [6.456, 2.428, 18.644], [1.144, 1.582, 15.353], [8.333, 3.133, 14.339], [9.752, 0.808, 11.69], [3.15, 9.009, 9.522], [8.292, 10.394, 9.148]]}, "run_times": ["melt and quench of 2 cells with the learned potential PET-MAD, 64 runs (157 atoms): 3,216 to 5,076 s each on 4 vCPUs (AMD EPYC).", "r²SCAN relaxation, 128 runs (157 atoms): 80 to 782 s each on 16 vCPUs (AMD EPYC, Intel Xeon).", "HSE06 single point, 4 runs (157 atoms): 375 to 654 s each on 16 vCPUs (AMD EPYC)."]}